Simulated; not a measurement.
{"formula": "RbCuPaTe3", "space_group": "Cmcm", "property": "refractive index and optical absorption", "method": {"name": "r²SCAN+rVV10 by independent particles, moved to HSE06's gap, without excitons, local fields, phonons or spin–orbit coupling", "program": "dft", "known_error": "We have no test on magnets, and in our tests on 54 other crystals with direct gaps over 1.2 eV, it missed the refractive index measured below the gap by 3% on average."}, "notes": ["Spin–orbit coupling, which is left out, splits a partly filled f shell, and may change the gap and this spectrum markedly.", "The onsets share the error of HSE06's gap. We have no test on such magnets, and in our tests on four magnetic dioxides of actinides HSE06 missed the measured gap by 0.3 eV on average.", "The remaining notes are on the crystal's structure and ground state.", "Few compounds of Pa have been made, so a missing competing phase is likelier than usual.", "A partly filled 5f shell has several states in r²SCAN, and a calculation can end in one that is up to 0.1 eV per atom above the lowest, with another gap and another ranking of the magnetic orders.", "With moments on an open 5f shell, the gap in r²SCAN+rVV10 was typically one to two thirds of HSE06's in our tests, both without spin–orbit coupling, which may narrow them.", "With spin–orbit coupling a gap in r²SCAN+rVV10 is usually too narrow, so it needn't be nearer the real one than the gap without.", "r²SCAN+rVV10 can choose the wrong magnetic order, or give one to a crystal that really has none."], "caution": "Some of these results are doubtful; see the notes after them.", "values": {"refractive_index_at_long_wavelengths": 2.56, "electronic_permittivity": 6.55, "refractive_index_at_589_nm": 2.82, "refractive_index_at_589_nm_by_polarisation": {"along a": 2.94, "along b": 2.56, "along c": 2.95}, "birefringence_at_long_wavelengths": 0.268, "birefringence_at_589_nm": 0.385, "abbe_number": null, "onset_of_direct_absorption_at_1_per_μm_eV": 2.03, "onset_above_band_gap_eV": 0.23, "onset_of_direct_absorption_at_10_per_μm_eV": 3.08, "direct_absorption_at_589_nm_per_μm": 2.2, "efficiency_of_an_ideal_solar_cell_0.5_μm_thick_by_direct_absorption_percent": 17.1}, "structure": {"cell": {"a": 4.387, "b": 15.866, "c": 11.489}, "sites": [["Rb", "4c", 0, 0.2548, 0.25], ["Cu", "4c", 0, 0.5327, 0.25], ["Pa", "4a", 0, 0, 0], ["Te", "4c", 0, 0.9357, 0.25], ["Te", "8f", 0, 0.371, 0.5639]], "relaxed_in": "r²SCAN+rVV10", "starting_structure": "a calculated one from the Open Quantum Materials Database"}, "ground_state": {"method": "r²SCAN+rVV10", "program": "dft", "energy_above_hull_meV_per_atom": 0, "magnetic_order": "antiferromagnetic"}, "notes_on_the_results": {"notes": ["Every transition is moved up by 1.13 eV, which makes the least direct gap 1.89 eV, as in HSE06. The band gap in HSE06 is 1.80 eV, and without phonons nothing is absorbed between the two.", "The transition across r²SCAN+rVV10's least direct gap is forbidden or nearly so: its Kane energy 2|p|²/m is under 0.01 eV. The first transition at that point whose mean Kane energy is 1 eV or more lies 2.08 eV higher.", "Some polarisation reaches 1 per μm at 1.90 eV, and at 2.52 eV all of them do, a spread of 0.62 eV. By axis, it is first reached at 2.04 eV along a, 2.51 eV along b and 1.90 eV along c. In between, the strongest absorption falls back to 0.34 per μm, at 2.40 eV.", "Up to 9 eV, the mean ε₂, smoothed by 0.1 eV, has peaks of 0.42 at 2.1 eV, 9.6 at 3.8 eV, 8.0 at 4.4 eV and 8.2 at 6.9 eV.", "Light of 589 nm lies above the direct gap, so the index there is the real part of a complex one, which we haven't tested and which can change fast with the wavelength. The mean index rises by 0.1637 from 656 to 486 nm, for an Abbe number of 11.1, which doesn't count, since the crystal absorbs at or near those wavelengths.", "Sunlight (AM1.5G) offers 19.7 mA/cm² above the band gap of 1.80 eV, of which a film 500 nm thick on a mirror, with no reflection at its front, absorbs 12.5 by direct transitions. With only the radiative loss of a perfect absorber with that gap, a film's efficiency would be 17.1%. That is as uncertain as the absorption near the edge.", "The shift exceeds the gap that it corrects, so the strength of the absorption near the edge is uncertain. Where that absorption is strong, the index is uncertain too, even at long wavelengths. In a magnet one shift for all transitions is crude, and those within an ion's own shell, which colour many such crystals, are missing. With Pa, spin–orbit coupling could lower the edge by anything from almost nothing to about 1.2 eV, and no value from this spectrum is corrected for that. If p, d or f levels of Pa and Te form a band edge, spin–orbit coupling mixes them, which can brighten a weak or forbidden transition, though not one that parity forbids, and can shrink the spread between polarisations. r²SCAN+rVV10 misplaces the f levels of Pa, so the transitions from or to them are unreliable.", "The remaining notes are on the crystal's structure and ground state.", "The ground state's moments on protactinium are the spins alone, without the orbital moments that spin–orbit coupling brings. The real moments on protactinium, and their order, may be quite different, or they may vanish.", "The ground state's band edges weren't searched for again with spin–orbit coupling, so its gap with that may be too wide."]}, "run_times": {"this_property": ["HSE06 single point with band energies, 2 runs (24 atoms, 8 k-points, bands at 7 k-points, spin-polarised): 22 to 26 min each on 32 vCPUs (Intel Xeon).", "PBEsol+U single point, 2 runs (24 atoms, 4 k-points, spin-polarised): 16 s to 5.0 min each on 4 vCPUs (AMD EPYC).", "PBEsol+U search for the lowest filling of the orbitals (24 atoms, 4 k-points, spin-polarised, light settings): 4.7 min on 4 vCPUs (AMD EPYC).", "r²SCAN+rVV10 single point with independent-particle optics (24 atoms, 60 k-points, 185 empty bands, k·p interpolation between the k-points, spin-polarised): 1.8 h on 32 vCPUs (Intel Xeon).", "r²SCAN+rVV10 single point with independent-particle optics (24 atoms, 60 k-points, 1 k-point for the optics, 88 empty bands, spin-polarised): 31 min on 16 vCPUs (Intel Xeon).", "Together these used 91 vCPU-hours."]}}